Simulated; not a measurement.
{"formula": "Ba3Au3Ga", "space_group": "C2/m", "property": "Mössbauer parameters", "of": {"nucleus": "197Au"}, "method": {"name": "r²SCAN", "program": "dft", "known_error": "Those of linear gold(I) were 11 to 38% too small, and those of square-planar gold(III) up to 1.9 mm/s off, most of all where the measured one is near zero."}, "notes": ["Spin–orbit coupling is left out, which can move the gradients at and beside Au. In our tests it moved some heavy elements' by next to nothing, and Bi's in Bi₂Se₃ by over half.", "Where the asymmetry is near 1, the signs and Vzz's axis say little.", "The line was fitted to shifts from −1.47 to +2.45 mm/s, so one outside that range may be further off."], "structure": {"cell": {"a": 12.293, "b": 4.572, "c": 16.444, "beta": 107.9}, "sites": [["Ba", "4i", 0.0203, 0, 0.3881], ["Ba", "4i", 0.1037, 0, 0.9224], ["Ba", "4i", 0.2305, 0, 0.235], ["Au", "4i", 0.3362, 0, 0.454], ["Au", "4i", 0.3901, 0, 0.9224], ["Au", "4i", 0.4815, 0, 0.7674], ["Ga", "4i", 0.255, 0, 0.5889]], "relaxed_in": "r²SCAN", "starting_structure": "a calculated one from the Alexandria database"}, "values": {"sites": {"Au1": {"isomer_shift_mm_per_s": null, "quadrupole_splitting_mm_per_s": -2.78, "Vzz_1e21_V_per_m2": -23.6, "asymmetry": 0.83, "Vzz_axis": "along b"}, "Au2": {"isomer_shift_mm_per_s": null, "quadrupole_splitting_mm_per_s": 1.17, "Vzz_1e21_V_per_m2": 10.9, "asymmetry": 0.24, "Vzz_axis": "along b"}, "Au3": {"isomer_shift_mm_per_s": null, "quadrupole_splitting_mm_per_s": 1.4, "Vzz_1e21_V_per_m2": 12.4, "asymmetry": 0.64, "Vzz_axis": "along b"}}}, "ground_state": {"method": "r²SCAN", "program": "dft", "energy_above_hull_meV_per_atom": 46, "magnetic_order": "none"}, "notes_on_the_results": {"notes": ["The parameters are for atoms at rest. Velocities are for the γ ray of 77.3 keV. The splitting has the sign of eQVzz, for the ground level's tabulated quadrupole moment Q of +547 mb (Stone, IAEA, INDC(NDS)-0833, 2021). A site's number counts its element's sites in the structure's order.", "At Au1 the isomer shift comes out as +5.64 mm/s.", "At Au2 the isomer shift comes out as +6.87 mm/s.", "At Au3 the isomer shift comes out as +6.95 mm/s.", "By Löwdin's projections in the DFT code, Au1's d orbitals hold 9.61 electrons, and dxy + dx²−y² − (dxz + dyz)/2 − dz² is +0.06, with z along the axis of Vzz; Au2's d orbitals hold 9.73 electrons, and dxy + dx²−y² − (dxz + dyz)/2 − dz² is 0.00, with z along the axis of Vzz; Au3's d orbitals hold 9.72 electrons, and dxy + dx²−y² − (dxz + dyz)/2 − dz² is 0.00, with z along the axis of Vzz. These counts move charge from anions to cations, so they compare only between sites with like neighbours, and to about 0.03 electron. A positive imbalance makes Vzz more positive, but uneven p orbitals, which aren't counted, often outweigh it.", "The isomer shift is against a source in Pt, from the density at the nucleus by a straight line that is fitted to the measured shifts of 12 sites. It misses those by nearly a fifth of their range, so the shift isn't given as a value."]}, "run_times": {"this_property": ["r²SCAN single point with electric field gradients (14 atoms, 432 k-points): 75 s on 16 vCPUs (Intel Xeon).", "r²SCAN single point with electric field gradients on a coarser k-mesh as a check (14 atoms, 225 k-points): 1.8 min on 4 vCPUs (Intel Xeon).", "r²SCAN single point (14 atoms, 225 k-points): 41 s on 16 vCPUs (Intel Xeon).", "Together these used 38 vCPU-minutes."]}}